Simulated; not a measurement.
{"formula": "Zn2Cr2O7", "space_group": "Cm", "property": "relaxed structure and formation energy", "method": {"name": "r²SCAN+U (U = 1 eV on Cr)", "program": "dft", "known_error": "On oxides and halides with a U in our tests, it missed measured formation enthalpies by 0.03 eV per atom and volumes by 1% on average. Its competing phases and elements may have used any of our builds. Put on one zero, their energies agreed within 0.13 meV per atom in nine of ten, but about one magnetic run in fifty ended in another state."}, "notes": ["A learned potential took the relaxation's first steps, and DFT finished it. No distortion of lower symmetry was looked for, except any that an order of spins or orbitals brings, so the crystal may be unstable against one.", "The hull is built from a list of measured and predicted phases of these elements, in the same method. Most of those were relaxed by a learned potential and then loosely by DFT, which in a few left the potential's cell as it was.", "The energies of the metals with a U, and of O₂, F₂ and Cl₂, each have a shift that is fitted to measured formation enthalpies.", "A label such as Cr1 counts that element's sites, in the structure's order.", "The formation energy is relative to hcp Zn, Cr's fitted energy and O₂'s fitted energy.", "r²SCAN+U can choose the wrong magnetic order, or give one to a crystal that really has none.", "With a U, an order of the d orbitals can distort a crystal far more than it really does."], "caution": "Some of these results are doubtful; see the notes after them.", "values": {"formation_energy_eV_per_atom": -1.743, "energy_above_hull_meV_per_atom": 78, "band_gap_eV": 0.75, "gap_is_direct": false, "least_direct_gap_eV": 0.94, "density_g_per_cm3": 4.33, "volume_Å3_per_atom": 12.08, "magnetic_order": "ferromagnetic", "kind_of_order_is_decided_in_this_method": true, "net_moment_μB_per_formula_unit": 2.0, "dimensions_of_bonding": 3, "is_polar": true, "nearest_neighbours_Å": {"Cr–O": 1.61, "Zn–O": 1.97}, "neighbours": {"Zn": "5 O at 1.97 to 2.10 Å [distorted ZnO₅ trigonal bipyramid]", "Cr1": "5 O at 1.77 to 2.07 Å [CrO₅ trigonal bipyramid]", "Cr2": "4 O (2 at 1.61, 1 at 1.63 and 1 at 1.71 Å) [CrO₄ tetrahedron]", "O1 and O5": "1 Cr at 1.77 to 1.79 Å and 2 Zn at 1.98 to 2.07 Å", "O2": "2 Cr at 1.63 and 1.91 Å (162° apart)", "O3": "2 Cr at 1.71 and 2.07 Å and 2 Zn at 2.10 Å", "O4": "1 Cr at 1.61 Å and 1 Zn at 1.97 Å (Cr–O–Zn 148°)"}, "shortest_distances_of_other_pairs_Å": {"Zn–Cr": 3.04, "Zn–Zn": 3.13, "Cr–Cr": 3.29}, "lowest_mixture_of_other_formulas": [{"formula": "ZnCrO4", "space_group": "Cmcm", "share_of_atoms": 0.727, "formation_energy_eV_per_atom": -1.701, "structure_is_from": "the Materials Project"}, {"formula": "ZnCr2O4", "space_group": "Fd-3m", "share_of_atoms": 0.212, "formation_energy_eV_per_atom": -2.261, "structure_is_from": "the Materials Project"}, {"formula": "ZnO", "space_group": "P6_3mc", "share_of_atoms": 0.061, "formation_energy_eV_per_atom": -1.71, "structure_is_from": "the Materials Project"}], "energy_above_that_mixture_meV_per_atom": 78}, "structure": {"cell": {"a": 6.55, "b": 8.399, "c": 5.051, "beta": 107}, "sites": [["Zn", "4b", 0, 0.1865, 0], ["Cr", "2a", 0.2059, 0, 0.6313], ["Cr", "2a", 0.6806, 0, 0.4474], ["O", "2a", 0.0709, 0, 0.2679], ["O", "2a", 0.4851, 0, 0.5863], ["O", "2a", 0.9145, 0, 0.7118], ["O", "4b", 0.1732, 0.3427, 0.2614], ["O", "4b", 0.2488, 0.1778, 0.8264]], "relaxed_in": "r²SCAN+U (U = 1 eV on Cr)", "before_relaxation": {"source": "a calculated one from the Alexandria database", "space_group": "C2/m", "cell": {"a": 6.196, "b": 8.869, "c": 5.047, "beta": 100.89}, "sites": [["Zn", "4g", 0, 0.3128, 0], ["Cr", "4i", 0.2528, 0, 0.3873], ["O", "2c", 0, 0, 0.5], ["O", "4i", 0.4277, 0, 0.7171], ["O", "8j", 0.2282, 0.1652, 0.2009]]}}, "notes_on_the_results": {"notes": ["The crystal's relaxation began in space group C2/m with 11 atoms in the primitive cell, and didn't keep that symmetry.", "Through its 5 O, Zn shares edges with 1 Zn and 1 Cr, and corners with 2 Zn (Zn–O–Zn 117°) and 4 Cr. Through its 5 O, Cr1 shares edges with 2 Zn, and corners with 4 Zn and 2 Cr (Cr–O–Cr 121 to 162°). Through its 4 O, Cr2 shares corners with 4 Zn and 2 Cr (Cr–O–Cr 121 to 162°).", "Another structure of this formula, one built by analogy with a form of Zn₂V₂O₇, in space group C2/c, lies 31 meV per atom above the crystal.", "Occupations of the d shells' natural orbitals, out of 1 for each spin, with U = 1 eV on Cr: Cr2, majority 0.47, 0.46, 0.44 × 2, 0.41 and minority 0.44, 0.43, 0.42, 0.41, 0.40; Cr1, majority 0.96, 0.95, 0.42, 0.41, 0.31 and minority 0.31, 0.30, 0.27, 0.17, 0.14.", "The electrons with a U may settle in several states, and this is the lowest that a search found in this cell. The orbitals with a U have less symmetry than the starting structure, and the atoms were free to follow.", "The band gap is indirect, from the zone-boundary point k = (0, 0, 0.5) to Γ. Both edges of the gap belong to the majority spin. The least direct gap within one spin lies at the zone-boundary point k = (0, 0, 0.5). Here k is in the reciprocal axes of the conventional cell.", "In our tests on oxides of tetravalent or pentavalent Cr, so narrow a gap in r²SCAN with a U was typically a quarter of HSE06's. So it may be several times too narrow, though the only one that we could set against measurement was too wide."]}, "run_times": {"relaxation_and_ground_state": ["The learned potential PET-OMat, first guess at the structure, which DFT may not use (11 atoms): 14 s on 4 vCPUs (AMD EPYC).", "r²SCAN+U single point, 30 runs (11 atoms): from 5 s (96 k-points, light settings) to 24 s (144 k-points, spin-polarised, light settings) on 4 vCPUs (AMD EPYC), summing to 6.4 min.", "r²SCAN+U single point, 38 runs (spin-polarised): from 7 s to 58 s (both of those: 22 atoms, 72 k-points, light settings) on 16 vCPUs, summing to 10 min.", "r²SCAN+U search for the lowest filling of the orbitals, 3 runs (11 atoms, 3×3×3 k-mesh, spin-polarised, light settings): 7 to 35 s each on 4 vCPUs (AMD EPYC), summing to 76 s.", "r²SCAN+U relaxation, 10 runs (spin-polarised): from 11 s (11 atoms, 144 k-points, 2 steps) to 78 s (11 atoms, 144 k-points, 16 steps) on 16 vCPUs (AMD EPYC), summing to 5.0 min.", "r²SCAN+U single point, 2 runs (11 atoms, 144 k-points, spin-polarised, light settings): 26 to 44 s each on 4 vCPUs (AMD EPYC).", "r²SCAN+U single point with band energies, 2 runs (11 atoms, 360 k-points, spin-polarised): 14 s (bands at 10 k-points) and 39 s (bands at 265 k-points) on 16 vCPUs (AMD EPYC).", "Together these used 4.8 vCPU-hours."]}}